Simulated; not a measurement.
{"defect": "interstitial H", "place": "1.0 Å into the amorphous HfO₂ from interface 1, the Ga face, (0001), of GaN under HfO₂", "stack": "HfO₂ on GaN(0001)", "series": ["interstitial H in a stack of HfO₂ on GaN(0001), by its depth at interface 1, the Ga face, (0001), of GaN under HfO₂"], "model": "The clean cell has 263 atoms and is 11.5 × 11.5 Å in the plane. It repeats 13 Å of GaN and 10 Å of amorphous HfO₂, with no vacuum. The cell is a periodic stack of 13 Å of GaN(0001), at its own r²SCAN lattice in the plane, and 10 Å of amorphous HfO₂, of about 9.7 g/cm³. The channel's two faces have 14 Ga–O, 12 N–Hf, 3 N–H and 1 Ga–H bonds. The film has just enough oxygen to close every shell. The learned potentials NEP89 and PET-MAD melted the film and cooled it over about 110 ps, with restraints that kept the faces' chosen bonds, the layers and a small dipole, and kept it from crystallising. It was chosen from several such quenches for a clean gap and a weak field in the channel, in r²SCAN. r²SCAN made and undid 12 defects in it, to let it settle, and relaxed its atoms and its period. A real interface has many local structures, and this is only one model.", "method": "Plane-wave PAW DFT in our DFT code, with waves that fade out about a cutoff of 510 eV and end at 561, the one k-point (¼, ¼, ¼) and 0.01 eV of Gaussian smearing. The meta-GGA r²SCAN and the screened hybrid HSE06 each relaxed all the atoms, at a fixed lattice. The learned potential PET-MAD, which knows no charge, relaxed 70 starts near this site and proposed 32 forms. Rough neutral single points, and then the relaxed states' orbitals, suggested which charges could be stable with the Fermi level between about -1.0 and 4.6 eV on HSE06's scale below. No charge past ±4 was tried, nor past ±2 in a cell that differs from the clean one only by an O atom or an added H. r²SCAN relaxed the likeliest forms, and some that were built by rule, with the charge +1, 0 or −1. In each charge that it held, it also relaxed any new form among the lowest two that another learned potential found from those forms and 32 or more distortions. That search had two rounds, whose starts and forms are counted together, repeats included. The second had more and other distortions, and handed up to twice as many forms to r²SCAN. HSE06 relaxed the lowest of them and further starts, with the charge +1, 0 or −1. Each charge's lowest state was then solved again, in every functional, with a free spin and a search for lower electronic states. A charge counts only if it stays at the defect. Its periodic images are removed by this study's own solution of Komsa and Pasquarello's model, with a Gaussian charge and a fitted dipole between layers of calculated permittivity, lined up at the far atoms. As a check, HSE06 relaxed each state again in a cell of twice the area, without that search. A layer's band edges are calculated apart, in the same functional on a k-mesh, and lined up by the potential at its inner atoms. They are the bulk material's, and lack a thin layer's confinement, though a monolayer's are those of the lone sheet. A crystal's have r²SCAN's shift from spin–orbit coupling, which nothing else has, and a glass's lie in the tails of its bands. No energy has vibrations or temperature.", "known_errors": "Against 10 measured levels of dangling bonds at Si and SiC under SiO₂, HSE06 was 0.58 eV off on average (28% of the gap). That failed our check, as it did no better between like cases than predicting no change. On Si its +1/0 levels were on average 0.31 eV too low (28%), and its 0/−1 levels 0.13 eV too high (12%). On SiC those of a C adatom over a second-layer C, which may not be the measured centre, were 2.01 eV too high (62%). On the hollow site, which was tried afterwards, its +1/0 level was 0.43 eV too low (13%), and its 0/−1 level 0.92 eV too high (28%). Against 46 measured levels of main-group defects in bulk crystals, placed in the middle of such stacks' channels, HSE06 gave a value for 43, and was 0.13 eV off on average (7% of the gap). That missed our marks, but beat predicting no change between like cases. Against 24 measured levels of transition metals placed likewise, HSE06 was 0.18 eV off on average (13% of the gap). That passed our check. Against 9 measured levels in insulators, which are less surely assigned, HSE06 gave a value for 7, and was 0.54 eV off on average (8% of the insulator's calculated gap), mostly too low. That missed our marks, but beat predicting no change between like cases. Against 36 measured valence offsets at insulators, HSE06 was 0.73 eV off on average (36% of their size), mostly too low. That missed our marks, but beat predicting no change between like cases. HSE06's isotropic hyperfine couplings were a median of 22% from 9 measured ones. That missed our marks, but beat predicting no change between like cases. This stack's HSE06 barrier for holes from GaN into amorphous HfO₂, at its (0001) face, is 0.45 eV (75%) over the median of 5 laboratories' measurements, which span 1.1 eV. This stack's HSE06 barrier for holes from GaN into amorphous HfO₂, at its (000-1) face, is 0.71 eV (51%) under one laboratory's measurement. A 4×4 k-mesh moved r²SCAN's formation energies of seven defects by up to 0.03 eV (about 1%) in a stack on Si that is 12 Å wide, and a Si vacancy's by 0.18 eV (about 5%) in one of 11 Å. The search for forms had one round unless the method says two, and it can miss a lower one, above all in a glass. After one round, a harder search put some charge over 0.1 eV lower in r²SCAN in 18 of 70 random defects, by 0.55 eV on average (19% of those formation energies) and up to 1.3. After two, a third round did so in 8 of 50 others, by 0.47 eV on average (23% of those formation energies) and up to 1.0. A state with fewer than two unpaired electrons had our DFT code's light search for lower electronic states, and its standard one lowered none of 180 such states. In 139 defects, VASP's r²SCAN levels on the same structures differed by 0.02 eV on average (0.8% of the first layer's HSE06 gap).", "notes": ["In charge −1 the atoms ended in different forms in HSE06 and r²SCAN, so part of their difference is one of structure.", "In HSE06's charge 0 the H is no atom or hydride, but still a proton on an anion, and each electron beyond charge +1 lies on the stack's own atoms beside it.", "In HSE06's charge −1 the atoms that have moved or rebonded reach nearly or right across the cell, so that form may need its own periodic images. A cell of twice the area gave no check of it.", "The defect may have further levels in its own layer's wider gap, since a charge whose orbital lies in the bands of GaN can't be kept on it here.", "At a level outside the gap of GaN, one of the two charges would in time give its carrier to those bands. It stays at the defect here, since this thin cell's gap is wider or its own atoms hold it."], "conventions": "Edges, levels and orbitals count from each functional's own valence edge of GaN, where that layer comes nearest to the defect. A formation energy has the Fermi level there, and exchanges atoms with H₂ molecules. Atoms keep their numbers in the clean stack. The near atoms' places count from the defect's centre, with z across the layers. Each is at its periodic image nearest that, so a bond may cross the cell's edge. An IAO charge is an atom's charge in our DFT code's intrinsic atomic orbitals. A distortion includes any shift of whole layers against each other, which so small a cell can exaggerate.", "band_edges_eV": {"HSE06": {"GaN": {"valence": 0.0, "conduction": 3.21}, "amorphous HfO₂": {"valence": -1.0, "conduction": 4.56}}, "HISS": {"GaN": {"valence": 0.0, "conduction": 4.06}, "amorphous HfO₂": {"valence": -1.18, "conduction": 5.18}}, "TASK": {"GaN": {"valence": 0.0, "conduction": 3.11}, "amorphous HfO₂": {"valence": -0.87, "conduction": 4.45}}, "r²SCAN": {"GaN": {"valence": 0.0, "conduction": 2.36}, "amorphous HfO₂": {"valence": -0.78, "conduction": 3.66}}, "G₀W₀ from HSE06, in the bulk crystal, on HSE06's scale, with no like correction to the defect's levels": {"known_error": "G₀W₀'s edges aren't shown to be better than the hybrids'. It has no vertex terms or vibrations, its gap of Si is 1.41 eV, or 26% over the 1.12 measured at room temperature, and a start from r²SCAN made seven crystals' gaps 6 to 15% narrower.", "GaN": {"valence": -0.8, "conduction": 3.11}}}, "lowest held charges as the Fermi level rises through the gap of GaN": {"HSE06": ["+1", "−1"], "HISS": ["+1", "−1"], "TASK": ["+1", "−1"], "r²SCAN": ["+1", "−1"]}, "charge_transition_levels": [{"charges": "+1/0", "eV": {"HSE06": 3.83, "HISS": 4.37, "TASK": 3.57, "r²SCAN": 3.19}, "against GaN": {"over the conduction edge": ["HSE06", "HISS", "TASK", "r²SCAN"]}, "in_HSE06": {"both_charges_can_be_the_lowest": false, "from the edges of GaN, eV": {"over_valence": 3.83, "under_conduction": -0.62}, "from the edges of amorphous HfO₂, eV": {"over_valence": 4.83, "under_conduction": 0.73}, "at the fixed atoms of charge 0": {"vertical_level_eV": 2.61, "relaxation_energy_eV": 1.22}, "eV in a cell of twice the area": 3.78}}, {"charges": "+1/−1", "eV": {"HSE06": 2.63, "HISS": 3.0, "TASK": 2.22, "r²SCAN": 1.98}, "against GaN": {"in the gap": ["HSE06", "HISS", "TASK", "r²SCAN"]}, "in_HSE06": {"both_charges_can_be_the_lowest": true, "mass_weighted_distortion_angstrom_root_u": 24.8, "that without the shift of the whole GaN against the rest": 22.5, "note": "The two charges differ in their bonds, so the distortion and any relaxation energy include that rebonding, which may have a barrier.", "from the edges of GaN, eV": {"over_valence": 2.63, "under_conduction": 0.58}, "from the edges of amorphous HfO₂, eV": {"over_valence": 3.63, "under_conduction": 1.93}}}, {"charges": "0/−1", "eV": {"HSE06": 1.43, "HISS": 1.63, "TASK": 0.86, "r²SCAN": 0.77}, "against GaN": {"in the gap": ["HSE06", "HISS", "TASK", "r²SCAN"]}, "in_HSE06": {"both_charges_can_be_the_lowest": false, "mass_weighted_distortion_angstrom_root_u": 24.7, "note": "The two charges differ in their bonds, so the distortion and any relaxation energy include that rebonding, which may have a barrier.", "from the edges of GaN, eV": {"over_valence": 1.43, "under_conduction": 1.78}, "from the edges of amorphous HfO₂, eV": {"over_valence": 2.43, "under_conduction": 3.12}}}], "U = E(q+1) + E(q−1) − 2E(q), in eV, by q": {"0": {"HSE06": -2.4, "HISS": -2.75, "TASK": -2.71, "r²SCAN": -2.41}}, "charge_states": [{"charge": "+1", "formation_energy_eV": {"HSE06": -2.27, "HISS": -2.74, "r²SCAN": -1.59}, "in_HSE06": {"net_spin_moment_mu_B": 0, "atoms": [{"atom": "H264", "bonds_angstrom": {"O164": 0.978}, "iao_charge": 0.36}], "new_bonds_angstrom": {"O164–H264": 0.98}, "largest_move_of_a_host_atom_angstrom": {"within 5 Å": 0.26, "beyond": 0.08}, "included_correction_for_periodic_images_eV": 0.06, "near_atoms_angstrom": {"O164": [-1.25, -0.04, -0.14], "O241": [0.87, 0.01, 1.55], "H264": [-1.76, -0.87, -0.19], "Ga149": [-0.79, 0.08, -2.01], "Hf172": [-1.1, 0.17, 2.01], "Hf204": [2.49, 1.03, 0.74], "N133": [0.58, -1.2, -2.54], "O154": [1.56, 2.59, -0.16], "O153": [2.96, -0.76, -0.21], "O247": [-1.46, -1.95, 1.93], "N134": [-0.33, 1.85, -2.56], "Ga138": [2.41, -0.75, -2.04], "O163": [0.05, -3.25, -0.24], "Ga139": [1.43, 2.42, -2.03], "H165": [-1.66, 3.12, -0.26], "Ga148": [0.14, -3.02, -2.09], "N131": [-2.55, -0.44, -2.63]}}, "change of HSE06's formation energy in a cell of twice the area, eV": 0.02, "higher_forms_without_the_electronic_search": {"r²SCAN": [{"eV_higher": 0.4, "net_spin_moment_mu_B": 0, "new_bonds_angstrom": {"O241–H264": 0.97}}, {"eV_higher": 0.75, "net_spin_moment_mu_B": 0, "new_bonds_angstrom": {"O247–H264": 0.98}, "broken_bonds_angstrom": {"Hf187–O232": 3.09}}, {"eV_higher": 0.88, "net_spin_moment_mu_B": 0, "new_bonds_angstrom": {"N133–H264": 1.03}, "broken_bonds_angstrom": {"Ga118–N133": 3.16}}]}}, {"charge": "0", "formation_energy_eV": {"HSE06": 1.56, "HISS": 1.63, "r²SCAN": 1.6}, "in_HSE06": {"net_spin_moment_mu_B": 1, "atoms": [{"atom": "H264", "bonds_angstrom": {"O164": 0.987}, "iao_charge": 0.36}, {"atom": "Hf204", "bonds_angstrom": {"O154": 2.058, "O200": 2.08, "O153": 2.088, "O241": 2.115, "O179": 2.147, "O157": 2.203}, "iao_charge": 1.39, "iao_charge_in_the_clean_stack": 1.54}], "new_bonds_angstrom": {"O164–H264": 0.99}, "largest_move_of_a_host_atom_angstrom": {"within 5 Å": 0.32, "beyond": 0.1}, "hirshfeld_spins": {"Hf204": 0.3, "Ga138": 0.13, "O153": 0.06, "N124": 0.05}, "hyperfine_couplings_MHz": [{"atom": "Ga138", "isotope": "Ga-69", "isotropic": 275.4, "principal_values": [250.8, 253.5, 321.9]}, {"atom": "Hf204", "isotope": "Hf-177", "isotropic": 191.8, "principal_values": [180.3, 182.5, 212.4]}, {"atom": "O153", "isotope": "O-17", "isotropic": -57.4, "principal_values": [-73.1, -49.8, -49.4]}, {"atom": "N124", "isotope": "N-14", "isotropic": 41.7, "principal_values": [39.6, 39.6, 46.0]}], "localised_orbitals": [{"eV": 2.92, "spin": "up", "filling": 1.0, "share_on_the_near_atoms": 0.77, "largest_shares": {"Hf204": 0.21, "H264": 0.16, "Ga138": 0.11, "O153": 0.07}}], "included_correction_for_periodic_images_eV": 0.0, "near_atoms_angstrom": {"H264": [0.0, 0.0, 0.0], "O164": [-0.97, 0.13, -0.12], "O241": [0.87, -0.05, 1.61], "Ga149": [-0.8, 0.08, -2.03], "Hf172": [-1.13, 0.15, 2.03], "Hf204": [2.46, 0.97, 0.68], "N133": [0.55, -1.22, -2.57], "Ga138": [2.33, -0.68, -1.92], "O154": [1.61, 2.66, -0.15], "O247": [-1.55, -1.94, 1.92], "N134": [-0.35, 1.86, -2.59], "O163": [0.07, -3.22, -0.23], "O153": [3.13, -0.82, -0.16], "Ga139": [1.42, 2.38, -2.0], "H165": [-1.68, 3.15, -0.27], "Ga148": [0.13, -3.02, -2.09], "N131": [-2.57, -0.44, -2.62], "O200": [2.35, 2.23, 2.33], "O179": [3.33, -0.12, 2.3], "O157": [4.35, 1.82, -0.09]}}, "change of HSE06's formation energy in a cell of twice the area, eV": -0.03, "higher_forms_without_the_electronic_search": {"r²SCAN": [{"eV_higher": 0.98, "net_spin_moment_mu_B": 1, "new_bonds_angstrom": {"Ga149–H264": 1.92}}]}}, {"charge": "−1", "formation_energy_eV": {"HSE06": 2.99, "HISS": 3.26, "r²SCAN": 2.37}, "in_HSE06": {"net_spin_moment_mu_B": 0, "atoms": [{"atom": "H264", "bonds_angstrom": {"Hf172": 1.89, "Hf228": 1.946}, "bond_angles_degrees": [111.4], "iao_charge": -0.24}, {"atom": "N1", "bonds_angstrom": {"Ga17": 1.887, "Ga16": 1.893, "Ga28": 1.941}, "bond_angles_degrees": [106.8, 107.6, 111.1], "iao_charge": -0.92, "iao_charge_in_the_clean_stack": -0.92}, {"atom": "Hf213", "bonds_angstrom": {"O206": 1.936, "O189": 2.013, "O242": 2.102, "O231": 2.136, "N5": 2.27}, "iao_charge": 1.57, "iao_charge_in_the_clean_stack": 1.58}, {"atom": "O157", "bonds_angstrom": {"Ga142": 1.83, "Hf245": 1.966}, "bond_angles_degrees": [121.0], "iao_charge": -0.79, "iao_charge_in_the_clean_stack": -0.79}, {"atom": "Hf204", "bonds_angstrom": {"O200": 2.003, "O241": 2.021, "O153": 2.055, "O154": 2.071, "O164": 2.142, "O179": 2.209}, "iao_charge": 1.58, "iao_charge_in_the_clean_stack": 1.54}, {"atom": "O171", "bonds_angstrom": {"Hf185": 2.005, "Hf174": 2.184, "Hf178": 2.192}, "bond_angles_degrees": [100.1, 120.7, 126.1], "iao_charge": -0.8, "iao_charge_in_the_clean_stack": -0.79}, {"atom": "Hf192", "bonds_angstrom": {"O239": 1.932, "O246": 1.952, "O179": 2.055, "O216": 2.135, "O211": 2.152, "O234": 2.67}, "iao_charge": 1.53, "iao_charge_in_the_clean_stack": 1.55}, {"atom": "Hf174", "bonds_angstrom": {"O207": 2.043, "O200": 2.064, "O203": 2.1, "O198": 2.164, "O180": 2.178, "O171": 2.184}, "iao_charge": 1.62, "iao_charge_in_the_clean_stack": 1.62}], "new_bonds_angstrom": {"O164–Hf204": 2.14, "Hf172–H264": 1.89, "Hf187–O232": 2.47, "Hf192–O211": 2.15, "O199–Hf261": 2.18, "Hf228–H264": 1.95}, "broken_bonds_angstrom": {"N1–Hf213": 2.98, "O157–Hf204": 3.04, "O171–Hf192": 3.54, "Hf174–O240": 2.89, "Hf185–O199": 3.28, "Hf192–O200": 3.19, "Hf192–O207": 2.89, "O216–Hf255": 3.03, "Hf226–O233": 3.27}, "largest_move_of_a_host_atom_angstrom": {"within 5 Å": 1.06, "beyond": 0.88}, "included_correction_for_periodic_images_eV": 0.0, "near_atoms_angstrom": {"O164": [-0.23, 0.46, -0.04], "Ga149": [-0.69, 0.18, -1.84], "Hf204": [1.74, 0.78, 0.73], "O241": [0.7, -0.38, 2.01], "Hf172": [-1.27, 0.0, 1.88], "H264": [-2.41, -0.36, 0.42], "N133": [0.58, -1.16, -2.55], "O153": [2.77, -0.71, -0.24], "O154": [1.63, 2.59, -0.27], "O247": [-1.41, -2.07, 1.91], "N134": [-0.32, 1.92, -2.61], "Ga138": [2.41, -0.69, -2.09], "O163": [0.06, -3.29, -0.23], "N131": [-2.48, -0.38, -2.48], "Ga139": [1.45, 2.46, -2.1], "H165": [-1.63, 3.16, -0.28], "O180": [-0.88, 1.79, 3.01], "Ga148": [0.15, -2.98, -2.07], "O200": [2.06, 2.15, 2.15], "O179": [3.15, -0.12, 2.18], "Hf185": [1.79, -1.16, 3.46], "Hf228": [-4.17, -0.93, 1.01], "Hf174": [1.0, 2.47, 3.89], "O171": [1.19, 0.4, 4.57], "O157": [4.43, 1.89, -0.17], "O198": [0.9, 4.21, 2.61], "Ga142": [4.51, 1.67, -1.98], "O234": [3.61, -1.78, 4.05], "Hf192": [4.54, 0.66, 3.47], "O211": [5.5, -0.07, 1.69], "Hf178": [-0.4, -0.55, 5.73], "Hf245": [-5.42, 2.15, 0.9], "O207": [2.9, 2.75, 4.58], "O203": [0.13, 4.03, 4.99], "O246": [5.42, 2.3, 2.89], "O216": [4.08, 0.53, 5.55], "O239": [-5.58, -0.52, 4.19], "O189": [0.77, 3.67, 7.88], "O242": [0.93, -5.55, 7.09], "O206": [3.44, 4.45, 7.11], "Hf213": [2.06, 5.17, 8.27], "O231": [3.81, -4.64, 7.97], "N5": [2.29, 4.16, 10.29], "N1": [1.9, -4.41, 10.48], "Ga28": [0.55, -3.17, 11.15], "Ga17": [3.57, -3.86, 11.17], "Ga16": [0.98, 5.35, 11.13]}}, "higher_forms_without_the_electronic_search": {"r²SCAN": [{"eV_higher": 0.08, "net_spin_moment_mu_B": 0, "new_bonds_angstrom": {"O164–Hf204": 2.15, "Hf172–H264": 1.89, "Hf192–O211": 2.18, "O199–Hf261": 2.19, "Hf228–H264": 1.94}, "broken_bonds_angstrom": {"N1–Hf213": 2.93, "O157–Hf204": 2.98, "O171–Hf192": 3.48, "Hf174–O240": 2.87, "Hf185–O199": 3.28, "Hf192–O200": 3.17, "O216–Hf255": 2.96, "Hf226–O233": 3.28}}, {"eV_higher": 0.75, "net_spin_moment_mu_B": 0, "new_bonds_angstrom": {"Ga138–H264": 1.86, "O193–Hf222": 2.67, "Hf223–H264": 2.05, "Hf228–O247": 2.51}, "broken_bonds_angstrom": {"O152–Hf222": 2.9, "Hf184–O233": 2.84, "Hf226–O233": 3.24}}, {"eV_higher": 1.21, "net_spin_moment_mu_B": 0, "new_bonds_angstrom": {"Ga118–Ga148": 2.63, "N133–H264": 1.02, "O164–Hf228": 2.51, "O193–Hf222": 2.57}, "broken_bonds_angstrom": {"Ga118–N133": 3.18, "O152–Hf222": 2.96}}, {"eV_higher": 1.48, "net_spin_moment_mu_B": 0, "new_bonds_angstrom": {"Hf224–H264": 2.03}}, {"eV_higher": 2.12, "net_spin_moment_mu_B": 0, "new_bonds_angstrom": {"O164–H264": 1.0, "O193–Hf222": 2.44, "Hf228–O247": 2.53}, "broken_bonds_angstrom": {"Ga138–O153": 2.37, "O152–Hf222": 3.1}}]}}], "agreement_of_the_functionals": {"formation_energies_of_one_sign": "3 of 3"}, "run_times": ["r²SCAN relaxation in our DFT code, 31 runs (263 to 264 atoms): 175 to 1,804 s each on 16 vCPUs (AMD EPYC, AMD EPYC 9755, Intel Xeon, Intel Xeon 6975P-C).", "search of the defect's forms with the learned potential PET-MAD, 2 runs (264 atoms): 306 to 515 s each on 16 vCPUs (AMD EPYC).", "r²SCAN single point with a search for lower states in our DFT code, 5 runs (263 to 264 atoms): 167 to 274 s each on 32 vCPUs (AMD EPYC).", "r²SCAN rough single points on the proposed forms in our DFT code, 8 runs (264 atoms): 166 to 436 s each on 16 vCPUs (AMD EPYC, Intel Xeon).", "relaxations with a learned potential, and not DFT, 6 runs (264 atoms): 9 to 13 s each on one shared H100.", "HSE06 relaxation in our DFT code, 2 runs (263 to 526 atoms): 33 to 49 s each on one H200.", "HSE06 single point with a search for lower states in our DFT code (263 atoms): 1,140 s on 32 vCPUs (AMD EPYC).", "HSE06 relaxation in our DFT code, 7 runs (264 to 527 atoms): 22 to 148 s each on one H100.", "HSE06 single point with a search for lower states in our DFT code, 4 runs (264 atoms): 58 to 66 s each on one H100.", "HISS single point with a search for lower states in our DFT code, 3 runs (264 atoms): 70 to 78 s each on one H100.", "HISS single point with a search for lower states in our DFT code (263 atoms): 1,463 s on 32 vCPUs (AMD EPYC).", "TASK single point with a search for lower states in our DFT code, 3 runs (264 atoms): 18 to 19 s each on one H100.", "TASK single point with a search for lower states in our DFT code (263 atoms): 170 s on 32 vCPUs (AMD EPYC)."]}